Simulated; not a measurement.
{"formula": "AcNpN3", "space_group": "R-3c", "property": "refractive index and optical absorption", "method": {"name": "r²SCAN by independent particles, moved to HSE06's gap, without excitons, local fields, phonons or spin–orbit coupling", "program": "dft", "known_error": "In our test on PbTe, whose gap spin–orbit coupling nearly closes, this method falsely made it a solar cell of 28% efficiency."}, "notes": ["In a magnet one shift for all transitions is crude, and those within an ion's own shell, which colour many such crystals, are missing. With Np, spin–orbit coupling could lower the edge by anything from almost nothing to about 1.2 eV, and no value from this spectrum is corrected for that. If p, d or f levels of Np form a band edge, spin–orbit coupling mixes them, which can brighten a weak or forbidden transition, though not one that parity forbids. r²SCAN misplaces the f levels of Np, so the transitions from or to them are unreliable.", "Spin–orbit coupling, which is left out, splits a partly filled f shell, and may change the gap and this spectrum markedly.", "The onsets share the error of HSE06's gap. We have no test on such magnets, and in our tests on four magnetic dioxides of actinides HSE06 missed the measured gap by 0.3 eV on average.", "The remaining notes are on the crystal's structure and ground state.", "A partly filled 5f shell has several states in r²SCAN, and a calculation can end in one that is up to 0.1 eV per atom above the lowest, with another gap and another ranking of the magnetic orders.", "The ground state's moments on neptunium are the spins alone, without the orbital moments that spin–orbit coupling brings. The real moments on neptunium, and their order, may be quite different, or they may vanish.", "r²SCAN puts the filled 5f levels of neptunium too high and the empty ones too low, so the real gap may be much wider than r²SCAN's.", "With spin–orbit coupling a gap in r²SCAN is usually too narrow, so it needn't be nearer the real one than the gap without.", "r²SCAN can choose the wrong magnetic order, or give one to a crystal that really has none."], "caution": "Some of these results are doubtful; see the notes after them.", "structure": {"cell": {"a": 6.058, "c": 14.615}, "sites": [["Ac", "6a", 0, 0, 0.25], ["Np", "6b", 0, 0, 0], ["N", "18e", 0.4423, 0, 0.25]], "relaxed_in": "r²SCAN", "starting_structure": "a guess, made by putting other elements into another crystal's structure, and relaxing or resizing it with learned potentials"}, "values": {"refractive_index_at_long_wavelengths": 3.16, "electronic_permittivity": 10.0, "refractive_index_at_589_nm": 3.84, "refractive_index_at_589_nm_by_polarisation": {"across c": 3.86, "along c": 3.79}, "birefringence_at_long_wavelengths": 0.055, "birefringence_at_589_nm": 0.071, "abbe_number": null, "onset_of_direct_absorption_at_1_per_μm_eV": 2.24, "onset_above_band_gap_eV": 0.46, "onset_of_direct_absorption_at_10_per_μm_eV": 2.34, "direct_absorption_at_589_nm_per_μm": 0.41, "efficiency_of_an_ideal_solar_cell_0.5_μm_thick_by_direct_absorption_percent": 15.6}, "ground_state": {"method": "r²SCAN", "program": "dft", "energy_above_hull_meV_per_atom": 0, "magnetic_order": "antiferromagnetic"}, "notes_on_the_results": {"notes": ["Spin–orbit coupling takes much of r²SCAN's gap, so this spectrum, which lacks it, may be far from the real one.", "Every transition is moved up by 0.71 eV, which makes the least direct gap 1.87 eV, as in HSE06. The band gap in HSE06 is 1.77 eV, and without phonons nothing is absorbed between the two.", "The transition across r²SCAN's least direct gap, at Γ, is forbidden or nearly so: its Kane energy 2|p|²/m is under 0.01 eV. The first transition at that point whose mean Kane energy is 1 eV or more lies 0.67 eV higher.", "Direct absorption that is under 1 per μm, but can still matter in a thick piece, begins at the least direct gap of 1.87 eV.", "The polarisations' onsets lie close together: their spread, from where one reaches 1 per μm to where all do, is 0.04 eV.", "Up to 9 eV, the mean ε₂, smoothed by 0.1 eV, has peaks of 10 at 2.7 eV, 11 at 4.9 eV and 8.6 at 7.0 eV.", "Light of 589 nm lies above the direct gap, so the index there is the real part of a complex one, which we haven't tested and which can change fast with the wavelength. The mean index rises by 0.6057 from 656 to 486 nm, for an Abbe number of 4.7, which doesn't count, since the crystal absorbs at or near those wavelengths.", "Sunlight (AM1.5G) offers 20.4 mA/cm² above the band gap of 1.77 eV, of which a film 500 nm thick on a mirror, with no reflection at its front, absorbs 11.6 by direct transitions. With only the radiative loss of a perfect absorber with that gap, a film's efficiency would be 15.6%."]}, "run_times": {"this_property": ["HSE06 single point with band energies, 2 runs (10 atoms, 50 k-points, bands at 2 k-points, spin-polarised): 2.8 to 3.9 min each on 16 vCPUs (AMD EPYC).", "PBEsol+U single point, 2 runs (10 atoms, 16 k-points, spin-polarised): 9 to 10 s each on 4 vCPUs (Intel Xeon).", "PBEsol+U search for the lowest filling of the orbitals (10 atoms, 16 k-points, spin-polarised, light settings): 18 s on 4 vCPUs (Intel Xeon).", "r²SCAN single point with independent-particle optics, 2 runs (10 atoms, 7×7×7 k-mesh, spin-polarised): 22 s (1 k-point for the optics, 62 empty bands) and 4.2 min (81 empty bands, k·p interpolation between the k-points) on 16 vCPUs (AMD EPYC).", "Together these used 3.1 vCPU-hours."]}}